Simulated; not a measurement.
{"formula": "YMnF7", "space_group": "P2_1/c", "property": "refractive index and optical absorption", "method": {"name": "r²SCAN+U by independent particles, moved to HSE06's gap, without excitons, local fields, phonons or spin–orbit coupling", "program": "dft", "known_error": "We have no test on magnets, and in our tests on 54 other crystals with direct gaps over 1.2 eV, it missed the refractive index measured below the gap by 3% on average."}, "notes": ["In a magnet one shift for all transitions is crude, and those within an ion's own shell, which colour many such crystals, are missing.", "The onsets share the error of HSE06's gap. In our tests on 44 magnetic insulators of 3d metals, HSE06 missed the measured gap, mostly an edge of absorption, by 0.7 eV on average, and was usually too wide.", "Coordinates of k are in the reciprocal axes of the conventional cell.", "The remaining notes are on the crystal's structure and ground state.", "In our tests on five chlorides and bromides, the gap in r²SCAN with a U was up to 1.5 eV too narrow. We have tested no fluoride, whose gap may be several eV too narrow.", "r²SCAN+U can choose the wrong magnetic order, or give one to a crystal that really has none."], "caution": "The crystal's structure or ground state is in some doubt; see the notes after the results.", "values": {"refractive_index_at_long_wavelengths": 1.61, "electronic_permittivity": 2.58, "refractive_index_at_589_nm": 1.63, "refractive_index_at_589_nm_by_polarisation": {"at 15° from c": 1.62, "along b": 1.62, "at 13° from a": 1.64}, "birefringence_at_long_wavelengths": 0.017, "birefringence_at_589_nm": 0.018, "abbe_number": 38, "onset_of_direct_absorption_at_1_per_μm_eV": 5.34, "onset_above_band_gap_eV": 0.18, "onset_of_direct_absorption_at_10_per_μm_eV": 5.94, "direct_absorption_at_589_nm_per_μm": 0, "efficiency_of_an_ideal_solar_cell_0.5_μm_thick_by_direct_absorption_percent": 0.0}, "structure": {"cell": {"a": 8.622, "b": 5.317, "c": 11.582, "beta": 117.95}, "sites": [["Y", "4e", 0.1889, 0.238, 0.2637], ["Mn", "4e", 0.2744, 0.7417, 0.043], ["F", "4e", 0.0351, 0.6061, 0.7261], ["F", "4e", 0.0385, 0.7402, 0.953], ["F", "4e", 0.2603, 0.5551, 0.1693], ["F", "4e", 0.2729, 0.0224, 0.1302], ["F", "4e", 0.2808, 0.0458, 0.4608], ["F", "4e", 0.2924, 0.5695, 0.4207], ["F", "4e", 0.4887, 0.2291, 0.3633]], "relaxed_in": "r²SCAN+U (U = 1.7 eV on Mn)", "starting_structure": "a guess, made by putting other elements into another crystal's structure, and relaxing or resizing it with learned potentials"}, "ground_state": {"method": "r²SCAN+U", "program": "dft", "energy_above_hull_meV_per_atom": 0, "magnetic_order": "antiferromagnetic", "kind_of_order_is_decided_in_this_method": false}, "notes_on_the_results": {"notes": ["Every transition is moved up by 1.57 eV, which makes the least direct gap 5.16 eV, as in HSE06. That is also its band gap, to within 0.02 eV.", "The transition across r²SCAN+U's least direct gap, at the zone-boundary point k = (0, 0.5, 0), is forbidden or nearly so: its Kane energy 2|p|²/m is under 0.01 eV. The first transition at that point whose mean Kane energy is 1 eV or more lies 2.06 eV higher.", "Some polarisation reaches 1 per μm at 5.32 eV, and at 5.51 eV all of them do, a spread of 0.19 eV. The first polarisation lies along b and the last nearly perpendicular to the bc plane, 90° apart.", "Up to 12 eV, the mean ε₂, smoothed by 0.1 eV, has peaks of 2.8 at 7.0 eV, 4.1 at 8.2 eV, 2.4 at 9.8 eV and 0.62 at 11.1 eV.", "The remaining notes are on the crystal's structure and ground state.", "The magnetic order is undecided, since the lowest states are too close to rank with confidence.", "The gap depends on the order: in r²SCAN+U and on the same k-points, another state, with a net moment of 1.5 μB per formula unit, has a gap that is 0.09 eV narrower."]}, "run_times": {"this_property": ["HSE06 single point with band energies (36 atoms, 12 k-points, bands at 7 k-points, spin-polarised): 1.7 min on 16 vCPUs (AMD EPYC).", "r²SCAN+U single point with independent-particle optics (36 atoms, 96 k-points, 48-point k-mesh for the optics, 293 bands, k·p interpolation between the k-points, spin-polarised): 3.3 min on 16 vCPUs (AMD EPYC).", "r²SCAN+U single point with independent-particle optics (36 atoms, 96 k-points, 1 k-point for the optics, 101 empty bands, spin-polarised): 3.0 min on 16 vCPUs (AMD EPYC).", "Together these used 2.1 vCPU-hours."]}}